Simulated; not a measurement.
{"formula": "Cs5AsP4S12", "space_group": "P4_2/m", "property": "refractive index and optical absorption", "method": {"name": "r²SCAN+rVV10 by independent particles, moved to HSE06's gap, without excitons, local fields, phonons or spin–orbit coupling", "program": "dft", "known_error": "In our tests on 54 crystals with direct gaps over 1.2 eV, it missed the refractive index measured below the gap by 3% on average, while Abbe numbers were about a quarter too high, and absorption near the edge was often only half the measured."}, "notes": ["The onsets share the error of HSE06's gap. In our tests on 150 semiconductors to which it gave 1 to 4 eV, HSE06 missed the measured gap by 0.3 eV on average, and was up to about 1 eV too narrow in ionic ones.", "The remaining notes are on the crystal's structure and ground state.", "The gap in r²SCAN+rVV10 is typically 20 to 30% too narrow, by our tests."], "values": {"refractive_index_at_long_wavelengths": 2.18, "electronic_permittivity": 4.77, "refractive_index_at_589_nm": 2.31, "refractive_index_at_589_nm_by_polarisation": {"across c": 2.34, "along c": 2.24}, "birefringence_at_long_wavelengths": 0.06, "birefringence_at_589_nm": 0.096, "abbe_number": 12, "onset_of_direct_absorption_at_1_per_μm_eV": 3.18, "onset_above_band_gap_eV": 0.11, "onset_of_direct_absorption_at_10_per_μm_eV": 3.47, "direct_absorption_at_589_nm_per_μm": 0, "efficiency_of_an_ideal_solar_cell_0.5_μm_thick_by_direct_absorption_percent": 2.9}, "structure": {"cell": {"a": 13.376, "c": 7.29}, "sites": [["Cs", "2a", 0, 0, 0], ["Cs", "4j", 0.3188, 0.3344, 0], ["Cs", "4j", 0.3255, 0.9623, 0], ["As", "2c", 0, 0.5, 0], ["P", "4j", 0.1113, 0.7444, 0], ["P", "4j", 0.2032, 0.6033, 0], ["S", "4j", 0.0324, 0.3105, 0], ["S", "4j", 0.3483, 0.6279, 0], ["S", "8k", 0.1447, 0.8169, 0.233], ["S", "8k", 0.1488, 0.5273, 0.225]], "relaxed_in": "r²SCAN+rVV10", "starting_structure": "a measured one from the Crystallography Open Database"}, "ground_state": {"method": "r²SCAN+rVV10", "program": "dft", "energy_above_hull_meV_per_atom": 0, "magnetic_order": "none"}, "notes_on_the_results": {"notes": ["Every transition is moved up by 0.54 eV, which makes the least direct gap 3.14 eV, as in HSE06. The band gap in HSE06 is 3.07 eV, and without phonons nothing is absorbed between the two.", "The transition across r²SCAN+rVV10's least direct gap, at Γ, is weak: its Kane energy 2|p|²/m is 0.14 eV, as a mean over polarisations (0.21 across c and 0.00 along c). That is summed over the 2 transitions within about 0.03 eV of the lowest. The first transition at that point whose mean Kane energy is 1 eV or more lies 0.43 eV higher.", "Some polarisation reaches 1 per μm at 3.16 eV, and at 3.32 eV all of them do, a spread of 0.16 eV. By axis, it is first reached at 3.16 eV across c and 3.32 eV along c.", "Up to 10 eV, the mean ε₂, smoothed by 0.1 eV, has peaks of 2.9 at 3.7 eV, 6.4 at 4.4 eV, 6.0 at 5.4 eV and 6.2 at 8.2 eV.", "Sunlight (AM1.5G) offers 1.5 mA/cm² above the band gap of 3.07 eV, of which a film 500 nm thick on a mirror, with no reflection at its front, absorbs 1.1 by direct transitions. With only the radiative loss of a perfect absorber with that gap, a film's efficiency would be 2.9%."]}, "run_times": {"this_property": ["HSE06 single point with band energies (44 atoms, 4 k-points, bands at 5 k-points): 49 s on 32 vCPUs (AMD EPYC).", "r²SCAN+rVV10 single point with independent-particle optics (44 atoms, 16 k-points, 380 bands, k·p interpolation between the k-points): 1.7 min on 16 vCPUs (AMD EPYC).", "r²SCAN+rVV10 single point with independent-particle optics (44 atoms, 16 k-points, 1 k-point for the optics, 95 empty bands): 53 s on 16 vCPUs (AMD EPYC).", "Together these used 67 vCPU-minutes."]}}